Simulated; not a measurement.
{"formula": "Hg4ZnTe5", "space_group": "R3m", "property": "Seebeck coefficient against doping and temperature", "of": {"carriers": "holes"}, "method": {"name": "Boltzmann equation at a constant relaxation time, on HSE06's bands with spin–orbit coupling, as our own script fitted them to its levels and r²SCAN's", "program": "The DFT code and BoltzTraP2 26.3.1", "known_error": "In our tests on five undoped semimetals at 300 K, it had the wrong sign in two, and missed the measured coefficients by 8 to 79 μV/K, while it gave another, Fe₂VAl, a false gap of about 1 eV. In later tests with the DFT code on ScAs and WSi₂, whose bands overlap by over 1 eV, it had the right signs, and missed their small coefficients by up to 7 μV/K. In our tests on 16 doped crystals with gaps under 1 eV in r²SCAN, it missed 66 measured coefficients by 20 μV/K in the median, and nine in ten by under 70."}, "notes": ["BoltzTraP2 interpolated the bands from 69 k-points that symmetry leaves distinct, and misses further points near the edges by about 5 meV.", "Each mass is that of one parabolic band with as many holes and the same conductivity or Seebeck coefficient. Those are of the holes alone, and count the undoped crystal's own among them.", "The values without an axis are for grains of all orientations side by side.", "While one sign of carrier conducts, the coefficient depends on how the relaxation time changes with energy, and not on its length. The second set of values has scattering in proportion to the density of states, which in doped crystals missed measurements by more, nearly always falling short, and sometimes had the wrong sign. Among undoped semimetals it had the measured sign in CoSi, NbP, NbAs, TaAs and ScAs, but on r²SCAN's bands not in Fe₂VAl.", "Doping only moves the Fermi level in the static crystal's bands, which is crude at 10²¹ per cm³. Phonon drag and polarons are left out, and whether the crystal can be so doped or so heated isn't calculated."], "caution": "Some of these results are doubtful; see the notes after them.", "values": {"seebeck_coefficient_microvolt_per_K": null}, "structure": {"cell": {"a": 4.548, "c": 55.91}, "sites": [["Hg", "3a", 0, 0, 0], ["Hg", "3a", 0, 0, 0.1967], ["Hg", "3a", 0, 0, 0.4015], ["Hg", "3a", 0, 0, 0.5984], ["Zn", "3a", 0, 0, 0.7998], ["Te", "3a", 0, 0, 0.1462], ["Te", "3a", 0, 0, 0.3513], ["Te", "3a", 0, 0, 0.5482], ["Te", "3a", 0, 0, 0.7527], ["Te", "3a", 0, 0, 0.9497]], "relaxed_in": "r²SCAN+rVV10", "starting_structure": "a calculated one from the Materials Project"}, "ground_state": {"method": "r²SCAN+rVV10", "program": "dft", "energy_above_hull_meV_per_atom": 14, "magnetic_order": "none"}, "notes_on_the_results": {"notes": ["The fit to HSE06's levels misses by more than our check allows. So the figures are only a guide, and aren't counted as this crystal's values.", "The bands are r²SCAN's, corrected by a fit to HSE06's own levels at 58 k-points. Near the edges the fit misses a point that is left out of it by about 39 meV, on average.", "The bands have an overlap of 0.01 eV, against next to no gap or overlap in r²SCAN with spin–orbit coupling. A narrow gap or an overlap can change much with the method, and these results with it.", "Within 0.3 eV of their top, the valence bands have maxima at a point near k = (0, 0, 0.44) (2 valleys) and at the zone-boundary point k = (0, 0, 1.5) (one valley, 0.23 eV lower). Here k is in the reciprocal axes of the conventional cell. Near the valence band's top the fit misses one of HSE06's own levels by 128 meV, so a valley there may be only the fit's, and the holes' masses and coefficients may be well off. Valleys with a barrier of under 15 meV between them count as one.", "If the real crystal has a gap, even HSE06 may leave it too narrow or closed, since the structure was relaxed without one, which can move the bonds that set it.", "The undoped crystal's own electrons and holes change the coefficient by 10 μV/K or more up to 10¹⁹ per cm³ at 300 K, up to 10¹⁹ at 600 K and up to 10²⁰ at 900 K, and the second set's often at heavier doping and lower temperature too. Those values, of which some even have their sign reversed, hang on the overlap, and on giving electrons and holes the same relaxation time.", "The undoped values hang on the overlap, and the coefficient above all on the assumption that electrons and holes have the same relaxation time.", "A null Seebeck coefficient at one doping is where the Fermi level would lie over 0.5 eV beyond the overlap, which wasn't calculated.", "The highest power factor is sought among the dopings of 10¹⁷ to 10²¹ per cm³ that give the coefficient the carriers' own sign, and leave the Fermi level within 0.5 eV of the overlap. At 300 and 600 K its coefficient is under 100 μV/K in size, so the carriers' own conduction of heat would leave a poor thermoelectric.", "The remaining notes are on the crystal's structure and ground state.", "The ground state's bands, in r²SCAN+rVV10, touch or overlap only slightly, and that functional can close a real gap."]}, "run_times": {"this_property": ["r²SCAN single point (10 atoms, 25 k-points): 7 s on 4 vCPUs (Intel Xeon 6975P-C).", "r²SCAN single point (10 atoms, 289 k-points): 23 s on 4 vCPUs (AMD EPYC).", "r²SCAN single point with band energies, 2 runs (10 atoms, 169 k-points): 22 s (bands at 88 k-points) and 34 s (bands at 266 k-points) on 16 vCPUs (AMD EPYC).", "r²SCAN single point with band energies (10 atoms, 169 k-points, bands at 3 k-points): 23 s on 4 vCPUs (AMD EPYC).", "r²SCAN+SOC single point with band energies, 5 runs (10 atoms, 196 k-points): from 25 s (bands at 4 k-points) to 56 s (bands at 51 k-points) on 16 vCPUs (AMD EPYC), summing to 3.2 min.", "Gaussian-process model of a hybrid's correction to the bands, 5 runs: 1 to 3 s each on 4 vCPUs (AMD EPYC), summing to 9 s.", "HSE06+SOC single point with band energies, 8 runs (10 atoms, 16 k-points, light settings): from 2.6 min (bands at 6 k-points) to 3.2 min (bands at 9 k-points) on 32 vCPUs (AMD EPYC), summing to 23 min.", "BoltzTraP2, band interpolation and Boltzmann transport (10 atoms, 20 bands, 69 irreducible k-points): 13 s on 4 vCPUs (AMD EPYC).", "BoltzTraP2, band interpolation and search for valleys (10 atoms, 20 bands, 69 irreducible k-points): 12 s on 4 vCPUs (AMD EPYC).", "Together these used 13 vCPU-hours."]}}